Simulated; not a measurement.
{"what": "The least recoil energy that knocks OH off a surface, as in sputtering and in the ion step of plasma atomic layer etching", "surface": "Si₀.₅Ge₀.₅(100)-(2×1), with one H on each dimer atom, then modified (added O: 24 in the cell, or 19.6 per nm²)", "kick": "It's given to the group OH, led by its O, along the outward normal. All its atoms get the same velocity, whereas a real collision usually hits one. Of a recoil of the O alone, only 94% would be the motion of the group as a whole, so its threshold could be quite different.", "series": "Other records change the material, its ending, the modifier, its coverage, the kicked atoms or the angle.", "method": "Born–Oppenheimer molecular dynamics in plane-wave PAW DFT, with r²SCAN in VASP, a cutoff of 400 eV and no dipole correction. It has a shifted 2×2 mesh, Gaussian smearing of 0.08 eV, whose free energy it follows, and the PAW files Ge, H, O and Si.", "search": "The kicked atoms are given one common velocity, and the rest start still, at 0 K. Velocity Verlet moves them on VASP's forces, with no thermostat and a time step that keeps each move under about 0.1 Å. As bonds stretch, the electrons are solved again from spin-polarised starts, and a lower state is taken. A trial near the threshold then goes back to about where that state became the lower. The energy that it still gains is added to the outward motion of the kicked atoms and their ligands. A trial ends once the leading atom has turned back, or has come clear, with whatever it carries, by 2.5 Å more than the covalent radii's sum and at least 4 Å, or by 0.8 Å less once it's over the whole slab and pulled by under 0.2 eV/Å. One that does neither in 1.6 ps or 700 steps, or that nears the slab's next image, counts as not leaving. One that is clear counts as leaving if it has energy to spare. That is its kinetic energy along the normal, less the binding that remains and the numerical drift of the total energy, of which a hot molecule, or one with atoms that weren't kicked, is charged only its rise's share. The binding comes from the slab and the fragment calculated apart, each neutral and as it stands. Kicks are tried until one that takes it off and one that doesn't lie within 6%. That assumes that a stronger kick never does less, which can fail where the atom runs into others or can take them with it. Where that seemed likely, a weaker kick was tried too.", "limits": "This is one site and one direction, and counts only the first flight. What leaves is taken to be neutral, and the electrons stay in their lowest state that was found. Their total spin is free to change, which a real flight may be too quick for, and would then cost more. There are no vibrations, which would spread the threshold, and no spin–orbit coupling, which would lower it for a heavy open-shell atom. It isn't the ion energy at which sputtering begins, since an ion passes on only part of its energy, and that has to be turned outwards.", "check_against_measurements": "Three thresholds in r²SCAN were checked against electron-beam damage. A threshold's largest part is the energy to free an atom, which was checked by 24 elements' cohesive energies, without zero-point or spin–orbit terms. In r²SCAN those are a mean of 0.36 eV (6%) off, and the differences between elements 0.51 eV (25%), of which 94% have the right sign. The three thresholds meet the marks that were set beforehand, and those differences miss theirs, of 20%. Neither check has a surface of this sort, so it's unchecked.", "slab": "Ge₂₈H₂₄O₂₄Si₂₈, over 122 Å². The slab was cut from the bulk crystal, with 7 atomic layers and an H-capped back. The lowest 2 layers and their H are held. Of the surface before its modification: The alloy is one random arrangement, with each layer half Ge and every dimer Si–Ge, whereas Ge gathers at a real face. The modified layer is the lowest, in r²SCAN+rVV10 in our DFT code, of those that learned potentials proposed after 10,544 trial structures. A plasma leaves a layer that is less ordered, and often thicker. Its lattice is r²SCAN+rVV10's, from our DFT code. Its free atoms were relaxed in r²SCAN in VASP, to a largest force of 0.03 eV/Å.", "threshold_in_r²SCAN": {"eV": 7.06, "between_eV": [6.872, 7.25], "found": "as the middle of those two kicks, to within 2.7%", "the_O_leaves_just_above_it_as": "OH", "ratio_to_the_frozen_removal_energy": 1.2}, "the_kicked_atoms": {"about": "In r²SCAN, before the kick. Bonds are judged by distance, up to 1.25 times the covalent radii's sum, but none is counted between a compound's cations, and only one for an H on a non-metal. Bader's charges scatter by about 0.1 e between like atoms, and divide a bond between the host's own atoms unreliably.", "kicked_mass_Da": 17.0, "depth_of_the_O_under_the_highest_atom_Å": 1.43, "bonds_to_the_rest_Å": {"O–Si": [1.63]}, "bonds_within_the_group_Å": {"O–H": [0.96]}, "Bader_charges_e": {"the_kicked_O": -1.45, "the_whole_group": -0.8, "mean_of_the_atoms_that_hold_it": {"Si": 3.22}}, "the_slab's_gap_on_these_k_points_eV": 1.46}, "frozen_removal_energy": {"about": "The energy to take the kicked atoms far away with every atom frozen, theirs and the slab's, as single points on the r²SCAN structure. The slab and the free atoms are each neutral, and each the lowest that a few starting spins led to. The other methods start from r²SCAN's electronic states, and only rVV10 has long-range dispersion. Nothing relaxes, so it's more than a desorption energy.", "eV": {"r²SCAN": 5.87, "r²SCAN+rVV10": 5.94, "PBEsol": 6.14, "RPBE": 5.47, "HSE06": 5.82}, "the_methods": "agree that it costs energy", "spread_eV": 0.67, "spread_%_of_r²SCAN's": 11.5, "moments_in_r²SCAN_μB": {"free OH": 1, "the slab that is left": 1.0}}, "trials_in_r²SCAN": [{"kick_eV": 6.872, "outcome": "the O turned back", "after_fs": 185, "steps_calculated": 159, "highest_rise_of_the_group's_centre_Å": 2.85, "gained_by_changes_of_spin_state_eV": 0.03, "drift_of_the_total_energy_%_of_the_kick": 1.9}, {"kick_eV": 7.25, "outcome": "OH leaves", "after_fs": 73, "steps_calculated": 59, "highest_rise_of_the_group's_centre_Å": 3.01, "kinetic_energy_along_the_normal_eV": 0.46, "binding_that_remains_eV": 0.16, "spare_eV": 0.2, "gained_by_changes_of_spin_state_eV": 0.02, "drift_of_the_total_energy_%_of_the_kick": 1.3}, {"kick_eV": 8.515, "outcome": "OH leaves", "after_fs": 45, "steps_calculated": 39, "highest_rise_of_the_group's_centre_Å": 2.86, "kinetic_energy_along_the_normal_eV": 2.06, "binding_that_remains_eV": 0.19, "spare_eV": 1.77, "gained_by_changes_of_spin_state_eV": 0.02, "drift_of_the_total_energy_%_of_the_kick": 1.1}], "the_slowest_flight_that_left": {"about": "In r²SCAN, after the kick of 7.25 eV. The rise, the kinetic energy and the pull are along the normal, for the centre of mass of the kicked atoms with any ligands that hung on them, less any that have broken away. Their moment is that within the PAW spheres, which hold only part of it.", "columns": ["fs", "rise_Å", "kinetic_energy_eV", "the_cell's_potential_energy_eV", "pull_back_eV_per_Å", "moment_μB"], "rows": [[6.19, 0.53, 5.49, 1.69, 4.71, 0.0], [13.62, 1.05, 3.23, 3.46, 3.8, 0.0], [22.49, 1.51, 1.74, 4.84, 2.62, 0.0], [35.99, 2.03, 1.0, 5.59, 1.0, 0.59], [51.88, 2.5, 0.63, 5.79, 0.52, 0.63], [72.88, 3.01, 0.46, 6.23, 0.2, 0.67]], "hardest_pull_eV_per_Å": 4.71, "at_a_rise_of_Å": 0.62, "as_OH_comes_clear": {"angle_from_the_normal_deg": 34, "kinetic_energy_of_its_sideways_motion_eV": 0.21, "kinetic_energy_of_its_rotation_and_vibration_eV": 0.02, "kinetic_energy_of_the_slab_eV": 0.43, "largest_move_of_an_atom_of_the_slab_Å": 0.79}}, "tests_of_the_method": {"The frozen removal energy in r²SCAN on a Γ-centred 3×3 mesh": {"eV": 5.87, "difference_eV": 0.0, "difference_%": 0.0}}, "structure": {"about": "In Å, with atoms counted from 0.", "cell": [[11.067, 0.0, 0.0], [0.0, 11.067, 0.0], [0.0, 0.0, 27.0]], "symbols": ["Si", "Si", "Ge", "Si", "Ge", "Si", "Ge", "Ge", "Ge", "Si", "Ge", "Si", "Si", "Si", "Ge", "Ge", "H", "H", "H", "H", "H", "H", "H", "H", "H", "H", "H", "H", "H", "H", "H", "H", "Si", "Ge", "Ge", "Si", "Si", "Si", "Si", "Ge", "Ge", "Ge", "Ge", "Ge", "Ge", "Si", "Ge", "Si", "Ge", "H", "H", "H", "O", "H", "O", "O", "O", "O", "H", "O", "O", "Si", "Si", "Si", "Si", "Si", "Si", "Ge", "H", "H", "O", "O", "O", "O", "O", "O", "O", "H", "O", "O", "Ge", "Si", "Ge", "Ge", "Si", "Ge", "Si", "Si", "Si", "Si", "Si", "Ge", "Ge", "O", "O", "O", "O", "O", "O", "O", "Ge", "Ge", "Ge", "O"], "positions": [[8.3, 5.533, 2.959], [0.0, 8.3, 2.959], [8.3, 0.0, 2.959], [0.0, 2.767, 2.959], [2.767, 5.533, 2.959], [5.533, 8.3, 2.959], [2.767, 0.0, 2.959], [5.533, 2.767, 2.959], [9.683, 4.15, 4.343], [1.383, 6.917, 4.343], [9.683, 9.683, 4.343], [1.383, 1.383, 4.343], [4.15, 4.15, 4.343], [6.917, 6.917, 4.343], [4.15, 9.683, 4.343], [6.917, 1.383, 4.343], [7.483, 4.721, 2.046], [9.133, 6.326, 2.044], [0.831, 9.102, 2.049], [10.237, 7.505, 2.044], [7.467, 10.225, 2.018], [9.121, 0.841, 2.006], [10.257, 1.954, 2.036], [0.807, 3.582, 2.037], [3.584, 6.371, 2.0], [1.93, 4.685, 2.029], [6.342, 9.119, 2.042], [4.724, 7.488, 2.036], [1.928, 10.234, 2.017], [3.598, 0.842, 2.015], [6.372, 3.599, 2.017], [4.704, 1.916, 2.021], [0.074, 5.563, 5.686], [2.729, 8.3, 5.792], [11.039, 0.018, 5.704], [2.812, 2.725, 5.719], [5.58, 11.035, 5.711], [1.557, 4.265, 6.998], [1.26, 9.669, 7.091], [4.17, 1.208, 7.137], [6.95, 9.687, 7.139], [2.685, 5.567, 8.699], [11.141, 8.279, 8.64], [8.358, 11.056, 8.655], [1.329, 6.886, 10.314], [9.993, 9.908, 10.017], [8.854, 9.364, 12.041], [10.773, 7.373, 13.666], [2.528, 8.771, 13.241], [9.633, 2.164, 12.265], [3.384, 8.878, 14.485], [7.344, 6.069, 13.932], [0.044, 10.871, 10.774], [-0.26, 11.782, 13.13], [1.921, 12.317, 9.108], [5.267, 9.202, 9.868], [1.332, 7.482, 13.437], [0.66, 3.237, 10.048], [10.538, 7.108, 15.092], [3.57, 8.548, 11.804], [10.046, 8.756, 13.242], [2.571, 11.008, 8.399], [4.002, 9.691, 10.741], [1.977, 2.303, 10.338], [6.763, 5.099, 13.0], [5.366, 0.826, 12.392], [0.759, 11.366, 12.167], [4.091, 3.818, 12.513], [8.139, 10.464, 12.815], [2.753, 3.997, 13.244], [2.866, 9.95, 9.617], [7.671, 3.761, 12.876], [4.691, 2.182, 12.915], [4.315, 11.099, 11.437], [6.728, 1.022, 11.546], [1.7, 12.643, 11.76], [5.623, -0.17, 13.659], [5.983, 0.209, 14.466], [1.681, 10.267, 12.877], [5.235, 4.822, 13.453], [5.484, 5.566, 5.766], [8.271, 8.317, 5.678], [8.236, 2.79, 5.811], [4.145, 6.978, 7.324], [6.671, 4.047, 7.166], [9.779, 7.073, 6.994], [9.546, 1.243, 7.065], [5.712, 8.307, 8.582], [8.868, 5.645, 8.554], [0.092, 3.413, 8.523], [7.406, 6.902, 10.728], [10.422, 5.339, 11.221], [8.846, 3.292, 11.563], [6.753, 7.279, 9.303], [9.958, 4.474, 8.736], [-0.568, 2.009, 8.145], [10.134, 6.136, 12.819], [8.847, 6.287, 10.125], [7.457, 4.919, 8.32], [7.625, 8.08, 11.769], [5.451, 2.647, 8.664], [3.817, 3.813, 10.069], [7.35, 1.817, 10.033], [6.64, 5.713, 11.466]], "held_atoms": [0, 1, 2, 3, 4, 5, 6, 7, 8, 9, 10, 11, 12, 13, 14, 15, 16, 17, 18, 19, 20, 21, 22, 23, 24, 25, 26, 27, 28, 29, 30, 31], "kicked_atoms": [76, 77], "direction_of_the_kick": [0, 0, 1], "moves_of_over_0.2_Å_by_the_end_of_the_trial_at_7.25_eV": {"O 59": [-0.11, -0.18, -0.04], "Si 62": [0.08, -0.06, 0.2], "Si 65": [0.12, 0.07, 0.24], "O 70": [0.17, 0.33, 0.26], "O 72": [-0.08, -0.04, 0.23], "O 73": [0.22, -0.39, 0.66], "O 74": [0.06, 0.04, 0.2], "O 76": [-0.28, 0.9, 3.04], "H 77": [-1.37, 1.07, 2.59]}}, "run_times": ["r²SCAN relaxation in VASP (104 atoms): 1,982 s on 32 vCPUs (AMD EPYC).", "single point in VASP (r²SCAN), 6 runs (102 to 104 atoms): 158 to 543 s each on 32 vCPUs (AMD EPYC).", "single points of a free atom or molecule in VASP, in several spin states (r²SCAN), 3 runs (2 atoms): 45 to 70 s each on 16 vCPUs (AMD EPYC).", "a leg of a r²SCAN trajectory in VASP, 10 runs (104 atoms): 861 to 5,074 s each on 32 vCPUs (AMD EPYC, Intel Xeon).", "single points in VASP (r²SCAN, r²SCAN+rVV10, PBEsol, RPBE), 2 runs (102 to 104 atoms): 266 to 447 s each on 32 vCPUs (Intel Xeon).", "single points of a free atom or molecule in VASP, in several spin states (r²SCAN, r²SCAN+rVV10, PBEsol, RPBE) (2 atoms): 72 s on 16 vCPUs (AMD EPYC).", "r²SCAN single point in VASP, with Bader's charges by critic2 (104 atoms): 145 s on 32 vCPUs (AMD EPYC).", "single points in VASP (r²SCAN, HSE06), 2 runs (102 to 104 atoms): 1,777 to 4,013 s each on 32 vCPUs (AMD EPYC).", "single points of a free atom or molecule in VASP, in several spin states (r²SCAN, HSE06) (2 atoms): 61 s on 16 vCPUs (AMD EPYC)."]}